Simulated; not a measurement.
{"fragment": "Ru(cyclo[C(CHCH3)CHCHCHCH])", "formula": "RuC7H8", "covered_by": "Si*, 12 in the cell, or 12.3 a nm²", "face": "CsCl-type RuSi(110)", "about": "Part of a network of reactions for the thermal atomic layer deposition of RuSi on itself. The slab was cut from the crystal at rev-vdW-DF2's lattice (a = 2.931 Å), and is 6.3 Å thick, with its lowest 50% of atoms held and Ru and Si outermost. In rev-vdW-DF2 it had the lowest surface energy of 8 endings of 5 low-index faces that aren't polar, each in its smallest cell, at chemical potentials midway between those of the film's equilibria with its two neighbouring solids. In rev-vdW-DF2's tests of this slab with Cl, CO and an adatom, a finer k-mesh than the energies' moved an energy of adsorption by up to 0.03 eV (1.5%), a wider cell (where the site was the same) by 0.02 eV (1.1%), and more held layers by 0.04 eV (2.2%), where the percentages are of those energies' mean size. The film is taken to be this form of the crystal, though it may grow in another, or be amorphous.", "method": "Plane-wave PAW DFT in our DFT code. rev-vdW-DF2 made the structures and vibrations, from starts that learned potentials proposed, and r²SCAN+rVV10, optB88-vdW and RPBE are single points on those structures. optB88-vdW is close kin to rev-vdW-DF2, so their agreement shows little. RPBE has no dispersion, so it binds large fragments too weakly, to the slab and to each other. A star marks what is adsorbed. Energies are electronic, with no zero-point energy unless they say so. PET-MAD ran with D3 dispersion. The slab is Ru32Si32, with its lowest 32 atoms held, in a cell of 0.97 nm² by 27.5 Å, with a dipole correction. Its k-mesh is 2×2 shifted for structures and 3×3 for energies, which are extrapolated from a Gaussian smearing of 0.2 eV. Each energy had a search for lower electronic states. rev-vdW-DF2's also tested for a magnet, and the other methods have spin only where it found one. In a bond or a structure the slab's atoms are marked (s) and the layer's (l), and z is from the slab's highest atom under the layer alone. Atoms count as bonded within 1.22 times the sum of their covalent radii plus 0.1 Å, and hollows of different stacking aren't told apart. Wavenumbers are with the slab held still, so by the reduced mass the stretch of a bond to one of its atoms is too low, by up to about half where that atom is much the lighter. The layer is held still too, so the stretch of a heavy atom's bond to one of its light atoms can be several times too low. The layer serves as the surface. Its atoms stay near their places in the lowest arrangement found in which all touch the slab, and none of the slab's moves by over about 1.8 Å. Each energy is taken against that layer alone. Whatever the equation names is added to the whole layer. Whether such a layer would form, or last at a process's temperature, isn't tested here.", "the_layer_alone_in_rev-vdW-DF2": {"copies_by_their_bonds": {"Si to 1 Ru and 1 Si": 8, "Si to 2 Ru and 1 Si": 3, "Si to 1 Ru": 1}, "contacts_of_bonding_length_between_copies": {"Si–Si": 17}}, "known_errors": ["Against 9 binding energies of H, O and small molecules on Ru, Rh and Ir, derived from measurements, the mean absolute error was 0.33 eV (29% of the mean size) in rev-vdW-DF2, 0.49 (43%) in r²SCAN+rVV10, 0.33 (29%) in optB88-vdW and 0.29 (25%) in RPBE. In rev-vdW-DF2, all of them were too strong. RPBE's error is mostly that of NH₃ and two alkanes, which it binds too weakly or not at all. In rev-vdW-DF2, 7 differences between them of over 0.2 eV (0.61 on average) were 25% off, and 100% had the right sign. So rev-vdW-DF2 missed our pass mark (0.2 eV and 25%, with differences under 50% off and 85% right in sign). Trends between faces are barely tested. No measured case had a halogen, a precursor or a large ligand, or was on Mo or a compound.", "In all 26 whole reactions that were checked against tabulated enthalpies (of metal halides, carbonyls and RuO₄), all four methods put the way from the gaseous precursor to the film too far uphill, by a mean 1.6 to 1.9 eV a molecule (47% to 57% of the mean size). Their spread doesn't show this error, and how it's shared among the steps is unknown.", "That check is of clean faces. Among spectators only two values were checked, water's binding among O on Ru and CO's barrier to burning among O on Rh (with 0.44 of a layer, against the measured 0.5), and the mean absolute error was 0.18 eV (20% of the mean size) in rev-vdW-DF2, 0.33 (37%) in r²SCAN+rVV10, 0.18 (21%) in optB88-vdW and 0.27 (30%) in RPBE. These are too few for a pass.", "A lower arrangement may exist. A fragment that is no step's reactant has seldom had such a start.", "Of 161 random states and tops on covered faces, a search twice as long from another seed found one lower by over 0.1 eV for 29 (18%), by 1.12 eV at most, and only a higher one for 25. It found one for 1 of the 2 that had none.", "In 14 random cases with no spin in the narrower cells, VASP's r²SCAN+rVV10 gave the saddles' heights over their two ends within 0.008 eV of this program's on average (1.0% of their mean size), and 0.04 eV at worst."], "search": "The learned potential PET-MAD relaxed 112 starts, and then 96 changes to the lowest. Another learned potential relaxed the lowest again, with more starts. DFT relaxed 5 of the proposed structures.", "reaction": "Ru(solid) + 7 CH4(g) → Ru(cyclo[C(CHCH3)CHCHCHCH])* + 10 H2(g)", "its_energy_eV": {"covered": {"rev-vdW-DF2": 6.39, "r²SCAN+rVV10": 7.1, "optB88-vdW": 6.23, "RPBE": 8.44, "range": "2.21 eV, 31% of their mean size (0.87 eV without RPBE)", "signs": "agree"}, "clean": {"rev-vdW-DF2": 7.0, "r²SCAN+rVV10": 7.77, "optB88-vdW": 6.99, "RPBE": 9.03}}, "rise_from_the_clean_face_eV": {"rev-vdW-DF2": -0.62, "r²SCAN+rVV10": -0.67, "optB88-vdW": -0.77, "RPBE": -0.59, "range": "0.18 eV, 27% of their mean size (0.15 eV without RPBE)", "signs": "agree"}, "in_rev-vdW-DF2": {"bonded": "Ru to 1 Ru and 3 Si; C to 1 Si", "bonded_on_the_clean_face": "Ru to 2 Ru and 2 Si; C to 1 Ru", "bonds_to_the_slab_Å": {"Ru1–Si(l)": [2.29, 2.31], "Ru1–Si(s)": [2.43], "Ru1–Ru(s)": [3.09], "C6–Si(l)": [1.97]}, "own_bonds_Å": {"C2–C6": 1.53, "Ru1–C8": 2.48, "C6–C8": 1.48, "Ru1–C9": 2.39, "C8–C9": 1.43, "Ru1–C11": 2.25, "C9–C11": 1.43, "Ru1–C13": 2.22, "C11–C13": 1.43, "Ru1–C15": 2.32, "C8–C15": 1.44, "C13–C15": 1.43}, "bader_charge_e": -1.15, "bader_charges_e": {"Ru1": -0.38, "C2": 0.03, "C6": -0.5, "C8": -0.07, "C9": -0.11, "C11": -0.11, "C13": -0.1, "C15": -0.11}, "work_function_eV": {"the_layer_alone": 4.5, "with_it": 3.94}, "structure_Å": "Ru1 0.00 0.00 2.87; C2 -2.85 -2.70 5.35; H3 -3.42 -3.63 5.22; H4 -2.64 -2.57 6.43; H5 -3.50 -1.88 5.04; C6 -1.56 -2.75 4.54; H7 -0.97 -3.64 4.80; C8 -0.70 -1.54 4.67; C9 0.73 -1.50 4.57; H10 1.37 -2.37 4.45; C11 1.17 -0.17 4.78; H12 2.20 0.16 4.84; C13 0.01 0.66 4.98; H14 0.01 1.71 5.24; C15 -1.14 -0.19 4.88; H16 -2.17 0.13 5.03; Si(s) 1.18 -0.54 0.82; Ru(s) -1.10 -0.08 -0.02; Si(l) 1.16 1.85 2.19; Si(l) -2.03 0.80 2.11; Si(l) -1.88 -2.93 2.61"}, "doubts": ["Some of these results are doubtful; see the notes after them."], "notes_on_the_results": {"doubts": ["Ru(cyclo[C(CHCH3)CHCHCHCH])* moves an atom of the slab or the layer by 0.91 Å, so it doesn't simply lie on the face as that was cut."]}, "run_times": ["a search for a fragment's layers with the learned potential PET-MAD (84 atoms): 1,604 s on 16 vCPUs (AMD EPYC).", "anneals by molecular dynamics, and relaxations with a learned potential, and not DFT (76 atoms): 107 s on one shared H100.", "relaxations with a learned potential, and not DFT, 2 runs (76 to 92 atoms): 1 to 30 s each on one shared H100.", "rev-vdW-DF2 relaxation of a slab in our DFT code, 10 runs (76 to 92 atoms): 33 to 288 s each on 16 vCPUs (AMD EPYC, Intel Xeon).", "rev-vdW-DF2 single point on a slab in our DFT code, with a search for lower electronic states, 5 runs (76 to 92 atoms): 33 to 691 s each on 16 vCPUs (AMD EPYC, Intel Xeon).", "a search for a fragment's poses with the learned potential PET-MAD (92 atoms): 1,530 s on 16 vCPUs (Intel Xeon).", "r²SCAN+rVV10 single point on a slab in our DFT code, with a search for lower electronic states, 2 runs (76 to 92 atoms): 109 to 203 s each on 16 vCPUs (AMD EPYC, Intel Xeon).", "optB88-vdW single point on a slab in our DFT code, with a search for lower electronic states, 2 runs (76 to 92 atoms): 53 to 60 s each on 16 vCPUs (AMD EPYC).", "RPBE single point on a slab in our DFT code, with a search for lower electronic states, 2 runs (76 to 92 atoms): 47 to 93 s each on 16 vCPUs (AMD EPYC, Intel Xeon).", "rev-vdW-DF2 force constants of an adsorbate by finite differences in our DFT code, 3 runs (92 atoms): 313 to 1,171 s each on 16 vCPUs (AMD EPYC, Intel Xeon)."]}